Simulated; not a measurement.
{"formula": "La2CoAlO6", "space_group": "R-3", "property": "relaxed structure and formation energy", "method": {"name": "r²SCAN+U (U = 2.3 eV on Co)", "program": "dft", "known_error": "On oxides and halides with a U in our tests, it missed measured formation enthalpies by 0.03 eV per atom and volumes by 1% on average. Its competing phases and elements may have used any of our builds. Put on one zero, their energies agreed within 0.13 meV per atom in nine of ten, but about one magnetic run in fifty ended in another state."}, "notes": ["A learned potential took the relaxation's first steps, and DFT finished it. No distortion of lower symmetry was looked for, except any that an order of spins or orbitals brings, so the crystal may be unstable against one.", "The hull is built from a list of measured and predicted phases of these elements, in the same method. Most of those were relaxed by a learned potential and then loosely by DFT, which in a few left the potential's cell as it was.", "The energies of the metals with a U, and of O₂, F₂ and Cl₂, each have a shift that is fitted to measured formation enthalpies.", "The formation energy is relative to double hcp La, Co's fitted energy, fcc Al and O₂'s fitted energy.", "Our list of phases has no other structure of this formula, so none was compared.", "In a compound of low-spin Fe, Co or Ni without moments, the gap in r²SCAN+U can be too wide as well as too narrow."], "caution": "Some of these results are doubtful; see the notes after them.", "structure": {"cell": {"a": 5.379, "c": 13.082}, "sites": [["La", "6c", 0, 0, 0.2498], ["Co", "3a", 0, 0, 0], ["Al", "3b", 0, 0, 0.5], ["O", "18f", 0.002, 0.4641, 0.2495]], "relaxed_in": "r²SCAN+U (U = 2.3 eV on Co)", "before_relaxation": {"source": "a calculated one from the Alexandria database", "space_group": "R-3", "cell": {"a": 5.43, "c": 13.133}, "sites": [["La", "6c", 0, 0, 0.2496], ["Co", "3a", 0, 0, 0], ["Al", "3b", 0, 0, 0.5], ["O", "18f", 0.0024, 0.4543, 0.2494]]}}, "values": {"formation_energy_eV_per_atom": -3.127, "energy_above_hull_meV_per_atom": 0, "band_gap_eV": 2.67, "gap_is_direct": true, "least_direct_gap_eV": 2.67, "density_g_per_cm3": 6.99, "volume_Å3_per_atom": 10.93, "magnetic_order": "none", "dimensions_of_bonding": 3, "is_polar": false, "nearest_neighbours_Å": {"Al–O": 1.9, "Co–O": 1.92, "La–O": 2.49}, "neighbours": {"La": "12 O at 2.49 to 2.89 Å [LaO₁₂ cuboctahedron]", "Co": "6 O at 1.92 Å [CoO₆ octahedron]", "Al": "6 O at 1.90 Å [AlO₆ octahedron]", "O": "1 Al at 1.90 Å, 1 Co at 1.92 Å (Al–O–Co 168°) and 4 La at 2.49 to 2.89 Å"}, "shortest_distances_of_other_pairs_Å": {"La–Co": 3.27, "La–Al": 3.27, "La–La": 3.79, "Co–Al": 3.79}, "lowest_mixture_of_other_formulas": [{"formula": "LaAlO3", "space_group": "R-3c", "share_of_atoms": 0.5, "formation_energy_eV_per_atom": -3.706, "structure_is_from": "the Materials Project"}, {"formula": "LaCoO3", "space_group": "R-3c", "share_of_atoms": 0.5, "formation_energy_eV_per_atom": -2.546, "structure_is_from": "the Materials Project"}], "energy_above_that_mixture_meV_per_atom": -1}, "notes_on_the_results": {"notes": ["Through its 12 O, La shares faces with 6 La, 4 Co and 4 Al, and corners with 12 La. Through its 6 O, Co shares faces with 8 La, and corners with 6 Al. Through its 6 O, Al shares faces with 8 La, and corners with 6 Co.", "The relaxed crystal is itself among the listed phases, one from Alexandria.", "This is the lowest state found from five collinear starts. With the two compared states relaxed and with the full k-points, this state lies 300 meV per Co below parallel spins. Of the final runs with clear moments, the lowest is antiferromagnetic, with moments of up to 3.0 μB, and lies 283 meV per Co above the ground state.", "In its magnetic order, a distortion shifts atoms by up to 0.02 Å, which is averaged out in the structure that is given.", "Occupations of the d shells' natural orbitals, out of 1 for each spin, with U = 2.3 eV on Co: Co, 0.99 × 3, 0.32 × 2 in both spins.", "A run that starts from free atoms' orbitals, with high parallel spins, ends instead in another insulating state with moments of 3.0 μB. That lies 65 meV per atom above the lowest state that a search of the orbitals finds, with both on a starting guess that a learned potential had relaxed and DFT hadn't.", "The band gap is direct, at the zone-boundary point k = (0, 0.5, 1). Here k is in the reciprocal axes of the conventional cell."]}, "run_times": {"relaxation_and_ground_state": ["The learned potential PET-OMat, first guess at the structure, which DFT may not use (10 atoms): 7 s on 4 vCPUs (AMD EPYC).", "r²SCAN+U single point, 5 runs (10 atoms): from 6 s (60 k-points, light settings) to 35 s (108 k-points, spin-polarised) on 4 vCPUs (AMD EPYC), summing to 92 s.", "r²SCAN+U single point, 8 runs (spin-polarised): from 8 s (10 atoms, 144 k-points, light settings) to 29 s (20 atoms, 180 k-points) on 16 vCPUs (AMD EPYC), summing to 1.7 min.", "r²SCAN+U search for the lowest filling of the orbitals, 2 runs (10 atoms, 3×3×3 k-mesh, spin-polarised, light settings): 2.3 to 3.0 min each on 4 vCPUs (AMD EPYC).", "r²SCAN+U relaxation, 7 runs: from 18 s (10 atoms, 7×7×7 k-mesh, 5 steps) to 39 s (10 atoms, 4×4×4 k-mesh, spin-polarised, 18 steps) on 16 vCPUs (AMD EPYC), summing to 3.3 min.", "r²SCAN+U single point with band energies, 2 runs (10 atoms, 7×7×7 k-mesh): 9 s (bands at 21 k-points) and 13 s (bands at 261 k-points) on 16 vCPUs (AMD EPYC).", "Together these used 1.9 vCPU-hours."]}}